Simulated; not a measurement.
{"step": "COOH* → CO* + OH*", "face": "TiN(100)", "about": "Part of a network of reactions for the thermal atomic layer deposition of TiN on itself. The slab was cut from the crystal at rev-vdW-DF2's lattice (a = 4.230 Å), and is 6.4 Å thick, with its lowest 50% of atoms held and N and Ti outermost. In rev-vdW-DF2 it had the lowest surface energy of 6 endings with the film's own formula, of 6 low-index faces that aren't polar, each in its smallest cell. In rev-vdW-DF2's tests of this slab with Cl, CO and an adatom, a finer k-mesh than the energies' moved an energy of adsorption by up to 0.03 eV (1.4%), a wider cell (where the site was the same) by 0.010 eV (0.5%), and more held layers by 0.12 eV (6.2%), where the percentages are of those energies' mean size. Its low work function can bring the program's warning of density in the vacuum, but 7.5 Å more vacuum moved the energies of NH₃, NH₂ and Br by under 0.001 eV (0.1% of their binding). Vibrations are taken on a rigid slab, so by the reduced mass the stretch of a bond to one of its N, other than H's, can be a quarter or more too low.", "method": "Plane-wave PAW DFT in our DFT code. rev-vdW-DF2 made the structures and vibrations, from starts that learned potentials proposed, and r²SCAN+rVV10, optB88-vdW and RPBE are single points on those structures. optB88-vdW is close kin to rev-vdW-DF2, so their agreement shows little, and RPBE has no dispersion, so it binds large fragments too weakly. A star marks what is adsorbed. Each fragment is alone in its cell on a clean face, where a film that grows is crowded and rough. Energies are electronic, with no zero-point energy unless they say so. The slab is Ti48N48, with its lowest 48 atoms held, in a cell of 1.07 nm² by 22.5 Å, with a dipole correction. Its k-mesh is 2×2 shifted for structures and 3×3 for energies, which are extrapolated from a Gaussian smearing of 0.2 eV. Each energy had a search for lower electronic states. rev-vdW-DF2's also tested for a magnet, and the other methods have spin only where it found one. Wavenumbers are with the slab held still, so by the reduced mass the stretch of a bond to one of its atoms is too low, by up to about half where that atom is much the lighter. Reactants and products are each at their lowest found, and apart, from runs that aren't among those timed here. Atoms count as bonded within 1.22 times the sum of their covalent radii plus 0.1 Å, and hollows of different stacking aren't told apart.", "search": "The learned potential PET-MAD began 18 scans and 40 guesses with the bonds half made, and refined the lowest, which it also tried at 24 other places. Another learned potential climbed from 32 copies of the lowest tops. DFT tried 2 of the lowest paths, and a lower one may exist. Moves between sites and conformers are taken to be faster than the step. One calculator jumped between all these structures, which is the likely cause of any warning on its trajectory's energy.", "known_errors": ["Against 15 barriers of small molecules on Ru, Rh, Ir and NiAl, derived from measurements (three are those of functionals that match molecular beams, one of them RPBE), the mean absolute error was 0.41 eV (46% of the mean size) in rev-vdW-DF2, 0.50 (55%) in r²SCAN+rVV10, 0.35 (39%) in optB88-vdW and 0.16 (18%) in RPBE. On average rev-vdW-DF2 put the 7 from the gas 0.56 eV (77%) too low, the 5 splittings on the surface 0.29 eV (31%) too low and the 3 recombinations 0.28 eV (22%) too high. In rev-vdW-DF2, 29 differences between them of over 0.2 eV (0.87 on average) were 58% off, and 86% had the right sign. So rev-vdW-DF2 missed our pass mark (0.2 eV and 25%, with differences under 50% off and 85% right in sign). RPBE met it. Trends between faces are barely tested. No measured case had a halogen, a precursor or a large ligand, or was on Mo or a silicide.", "A random 162 steps were searched again on PET-MAD alone, about three times as hard and from another seed. In rev-vdW-DF2 its top was over 0.1 eV lower (about 14% of a typical barrier) in 24, and that much higher in 11. Only 10 of the lower ones were converged saddles that lead to the products, and those were at most 0.5 eV lower.", "As a test of the program alone, VASP made r²SCAN+rVV10 single points on the same structures for 1099 steps of smaller fragments without spin. Its barriers differed from our DFT code's by a mean 0.004 eV (0.6% of their mean size), and by at most 0.03."], "outcome": "The top is a saddle that was converged on DFT's forces, with a negative curvature along its mode. DFT relaxations from its two sides gave the structures before and after it. Those could stop at 0.05 eV/Å, so either may be a shelf and no true minimum. The saddle's mode hardly changes the reacting C–O distance, so it's mainly another motion, such as a turn, a slide or an approach to the slab.", "top_above_the_reactants_eV": {"rev-vdW-DF2": 0.4, "r²SCAN+rVV10": 0.39, "optB88-vdW": 0.38, "RPBE": 0.44, "range": "0.06 eV, 15% of their mean size (0.02 eV without RPBE)"}, "reaction_energy_eV": {"rev-vdW-DF2": -0.38, "r²SCAN+rVV10": -0.42, "optB88-vdW": -0.48, "RPBE": -0.51, "range": "0.13 eV, 29% of their mean size (0.10 eV without RPBE)", "signs": "agree"}, "rates": {"about": "By transition-state theory, at kT/h over the highest in free energy of the top and the two sides, with no tunnelling, diffusion or count of equivalent paths. Where two fragments meet, a constant is per site, and is to be multiplied by both coverages. The adsorbate's atoms vibrate harmonically on a rigid slab, with imaginary modes and those under 50 cm⁻¹ raised to that, which understates the entropy of what is loosely bound.", "°C": [200, 300, 400], "forward": {"rev-vdW-DF2_zero_point_change_to_the_top_eV": -0.03, "rev-vdW-DF2_prefactor_over_the_top_at_300_°C_per_s": "3.4e+12", "log10_rate_constant_per_s": {"rev-vdW-DF2": [8.6, 9.3, 9.8], "r²SCAN+rVV10": [8.6, 9.3, 9.8], "optB88-vdW": [8.8, 9.4, 9.9], "RPBE": [8.1, 8.9, 9.5], "range": [0.7, 0.5, 0.4], "range_without_RPBE": [0.2, 0.1, 0.1]}}, "backward": {"rev-vdW-DF2_zero_point_change_to_the_top_eV": 0.07, "rev-vdW-DF2_prefactor_over_the_top_at_300_°C_per_s": "1.2e+11", "log10_rate_constant_per_s": {"rev-vdW-DF2": [2.2, 3.7, 4.7], "r²SCAN+rVV10": [1.8, 3.3, 4.4], "optB88-vdW": [1.3, 2.9, 4.0], "RPBE": [0.3, 2.1, 3.4], "range": [1.9, 1.6, 1.3], "range_without_RPBE": [0.9, 0.8, 0.7]}}}, "in_rev-vdW-DF2": {"apart": {"COOH*": "O to 1 Ti; C to 1 Ti", "CO*": "C to 1 Ti", "OH*": "O to 1 Ti"}, "along_the_path": {"before": {"eV_against_the_top_on_the_structures_mesh": -0.39, "parting_C2–O3_Å": 1.35, "bonded": "O to 1 Ti; C to 1 Ti"}, "top": {"eV_against_the_top_on_the_structures_mesh": 0.0, "parting_C2–O3_Å": 1.43, "bonded": "C to 1 Ti"}, "after": {"eV_against_the_top_on_the_structures_mesh": -0.77, "parting_C2–O3_Å": 3.03, "bonded": "C to 1 Ti; O to 1 Ti"}}, "at_the_top": {"bonds_to_the_slab_Å": {"C2–Ti(s)": [2.23]}, "own_bonds_Å": {"O1–C2": 1.23, "C2–O3": 1.43, "O3–H4": 0.99}, "bader_charge_e": -0.72, "bader_charges_e": {"O1": -1.22, "C2": 1.04, "O3": -1.07, "H4": 0.53}, "work_function_eV": {"clean": 3.17, "with_it": 3.72}, "d_band_centre_of_the_bonded_atoms_when_clean_eV": 0.79, "largest_move_of_a_slab_atom_Å": 0.16, "wavenumbers_cm-1": "79i 86 141 228 243 446 571 674 805 1169 1556 3453", "structure_Å": "O1 0.00 0.00 2.39; C2 -0.37 -1.08 1.92; O3 0.38 -2.23 2.33; H4 1.07 -1.90 2.96; Ti(s) -1.41 -1.38 -0.03"}}, "run_times": ["a search for a fragment's poses with the learned potential PET-MAD (100 atoms): 658 s on 16 vCPUs (Intel Xeon).", "a search for a step's saddles with the learned potential PET-MAD (100 atoms): 690 s on 16 vCPUs (AMD EPYC).", "rev-vdW-DF2 search for a saddle and its ends in our DFT code, with the learned potential PET-MAD choosing the steps (100 atoms): 1,092 s on 16 vCPUs (Intel Xeon).", "rev-vdW-DF2 relaxation of a slab in our DFT code (96 atoms): 72 s on 16 vCPUs (Intel Xeon).", "rev-vdW-DF2 single point on a slab in our DFT code, with a search for lower electronic states, 3 runs (96 to 100 atoms): 50 to 356 s each on 16 vCPUs (AMD EPYC, Intel Xeon).", "r²SCAN+rVV10 single point on a slab in our DFT code, with a search for lower electronic states, 2 runs (96 to 100 atoms): 131 to 175 s each on 16 vCPUs (AMD EPYC).", "optB88-vdW single point on a slab in our DFT code, with a search for lower electronic states, 2 runs (96 to 100 atoms): 69 to 105 s each on 16 vCPUs (AMD EPYC, Intel Xeon).", "RPBE single point on a slab in our DFT code, with a search for lower electronic states, 2 runs (96 to 100 atoms): 44 to 47 s each on 16 vCPUs (AMD EPYC, Intel Xeon).", "searches for saddles and their ends with a learned potential, and not DFT (100 atoms): 31 s on one shared H100.", "rev-vdW-DF2 force constants of an adsorbate by finite differences in our DFT code (100 atoms): 719 s on 16 vCPUs (AMD EPYC)."]}